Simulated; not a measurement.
{"formula": "In2O3", "space_group": "Ia-3", "property": "point defect", "of": {"defect": "interstitial H"}, "method": {"name": "HSE06 supercell at one k-point, with the atoms relaxed from where r²SCAN left them after a search in PBEsol, and corrected for its size, with r²SCAN's changes of energy in a larger supercell of 160 atoms", "program": "VASP 6.6.1, with our DFT code for the band gap and the permittivities, and pydefect 0.10.1 for the correction", "known_error": "Hydrogen's levels were 0.09 eV from measured ones on average in eight semiconductors; those tests had no larger supercell and no relaxation in the hybrid."}, "notes": ["Only its likeliest places were calculated, so a lower one may have been missed. Only the nearest neighbours are listed, so longer bonds may be left out.", "The remaining notes are on the crystal's structure and ground state.", "The gap of an oxide of Zn, Cd, In or tetravalent Sn in r²SCAN is often half the real one."], "caution": "Some of these results are doubtful; see the notes after them.", "values": {"host_band_gap_eV": 2.6, "stable_charges": [1, 0], "transition_levels": [{"charges": "+1/0", "above_valence_band_eV": 2.57, "below_conduction_band_eV": 0.03, "kind": "shallow donor"}]}, "structure": {"cell": {"a": 10.158}, "sites": [["In", "8a", 0, 0, 0], ["In", "24d", 0.2839, 0, 0.25], ["O", "48e", 0.0954, 0.1402, 0.6321]], "relaxed_in": "r²SCAN", "starting_structure": "a measured one from the Crystallography Open Database"}, "ground_state": {"method": "r²SCAN", "program": "our DFT code", "energy_above_hull_meV_per_atom": 0, "magnetic_order": "none"}, "notes_on_the_results": {"notes": ["Charges from +1 to −1 were calculated, in a supercell of 80 atoms whose images lie 10.2 Å apart. There, at one mean-value k-point, away from Γ, VASP relaxed 13 defect structures with PBEsol, and then, with r²SCAN, the best at each charge that the defect held. A relaxation stops, often at its first step in the second functional, once it is predicted to gain under 4 meV more in the first or 8 meV in the second, and that gain is counted. One that runs out of steps may have up to 50 meV left. The size correction (after Kumagai and Oba) uses a static permittivity of 10.5.", "VASP then relaxed the perfect cell and four of the defect's structures in HSE06, on the same lattice. The perfect cell's atoms hardly moved. The valence-band top is the perfect cell's highest level, moved by r²SCAN's step from its k-point to the true top, and the gap of 2.6 eV is HSE06's by our DFT code.", "With r²SCAN, VASP also relaxed the states that are stable or nearly so in a larger supercell, of 160 atoms whose images lie 14.4 Å apart, and corrected them likewise. That changed their energies by +0.01 eV at +1. HSE06 wasn't run in that cell, and its energies at those charges are given the same changes.", "As the Fermi level rises through the gap, the defect's charge goes from +1 to 0. (+1/0) is shallow: no deeper state of its electron was found, and a hydrogen-like model with a calculated band mass of 0.21 free-electron masses binds it by roughly 0.026 eV. No negative state was found to be stable in the gap.", "Counting from the valence-band top, the study from r²SCAN's energies, in the same gap, has (+1/0) shallow, about 0.026 eV from the conduction-band bottom by a hydrogen-like model.", "At a charge of +1, it has 1 O at 0.99 Å.", "The defect's own relaxation in HSE06 gained 0.01 eV at +1, 0.01 eV at 0 and 0.02 eV at −1.", "From H₂ gas at 1000 K and 1 bar, whatever else that would form, H⁺ costs −1.90 eV with the Fermi level at the valence-band top.", "These further numbers aren't settled. Another state at a charge of 0 isn't counted, since some of the charge is in a band. If it is counted, then by HSE06's own states, at +1, 0 and −1, (+1/0) lies 0.59 eV inside the conduction band. The energy of so spread an electron depends on the cell. At its one k-point, the perfect crystal's lowest empty level lies 0.94 eV above the conduction-band bottom, and the electron gains up to 0.12 eV by exchange with itself.", "A shallow level's depth isn't the hybrid's own, since the model takes its mass and permittivity from the study in r²SCAN. HSE06 often makes so wide a gap too narrow, by a few tenths of an eV or, in the widest, by over 2 eV, so levels may lie further from one edge or both than is given, and one just inside the true gap may be missed."]}, "run_times": {"this_property": ["Our DFT code, r²SCAN single point (40 atoms, 3×3×3 k-mesh): 7 s on 4 vCPUs (AMD EPYC).", "Our DFT code, HSE06 single point with band energies (40 atoms, 3×3×3 k-mesh, bands at 4 k-points): 1.7 min on 32 vCPUs (AMD EPYC).", "Our DFT code, r²SCAN single point with band energies (40 atoms, 32 k-points, bands at 4 k-points): 18 s on 4 vCPUs (AMD EPYC).", "Our DFT code, r²SCAN DFPT Γ-point phonons, permittivity and Born charges with their ground state (40 atoms, 3×3×3 k-mesh, 3×3×3 k-mesh for the density and further k-points of its own for the field's response): 2.6 min on 16 vCPUs (AMD EPYC).", "pydefect, finite-size charge corrections, 16 runs: 1 to 2 s each on 4 vCPUs, summing to 31 s.", "Its runs, timed or not, include those on the perfect crystal, and the semilocal search for the defect's structures."]}}